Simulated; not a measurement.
{"formula": "CdCrPa2O8", "space_group": "I-4", "property": "band gap", "method": {"name": "HSE06, without phonons or spin–orbit coupling, but for the values that name the coupling", "program": "dft", "known_error": "In our tests on 44 magnetic insulators of 3d metals, HSE06 missed the measured gap, mostly an edge of absorption, by 0.7 eV on average, and was usually too wide."}, "notes": ["The least direct gap is taken within one spin.", "Excitations within a partly filled d shell can absorb light far below this gap.", "That is with the moments along c, and is only an estimate, since a magnet's band edges may be other states in the two methods.", "Coordinates of k are in the reciprocal axes of the conventional cell.", "The remaining notes are on the crystal's structure and ground state.", "Few compounds of Pa have been made, so a missing competing phase is likelier than usual.", "r²SCAN can choose the wrong magnetic order, or give one to a crystal that really has none."], "caution": "The crystal's structure or ground state is in some doubt; see the notes after the results.", "values": {"band_gap_eV": 3.39, "gap_type": "indirect", "valence_top_at": "Γ", "conduction_bottom_at": "zone-boundary point k = (0, 0, 1)", "least_direct_gap_eV": 3.48, "least_direct_gap_at": "Γ", "band_gap_with_spin_orbit_eV": 3.31}, "structure": {"cell": {"a": 5.26, "c": 10.932}, "sites": [["Cd", "2a", 0, 0, 0], ["Cr", "2c", 0, 0.5, 0.25], ["Pa", "2b", 0, 0, 0.5], ["Pa", "2d", 0, 0.5, 0.75], ["O", "8g", 0.1818, 0.2735, 0.337], ["O", "8g", 0.1896, 0.304, 0.5965]], "relaxed_in": "r²SCAN", "starting_structure": "a calculated one from the Alexandria database"}, "ground_state": {"method": "r²SCAN", "program": "dft", "energy_above_hull_meV_per_atom": 75, "band_gap_eV": 1.63, "band_gap_with_spin_orbit_eV": 1.56, "magnetic_order": "ferromagnetic", "kind_of_order_is_decided_in_this_method": false}, "notes_on_the_results": {"notes": ["Both edges belong to the majority spin.", "The gap with spin–orbit coupling is HSE06's, less the 0.08 eV that the coupling takes from the gap in r²SCAN on this structure.", "The remaining notes are on the crystal's structure and ground state.", "The magnetic order is undecided, since the lowest states are too close to rank with confidence.", "The gap depends on the order: in r²SCAN and on the same k-points, another state, with opposed spins and no net moment, has a gap that is 0.08 eV wider."]}, "run_times": {"this_property": ["HSE06 single point with band energies (12 atoms, 4×4×4 k-mesh, bands at 2 k-points, spin-polarised): 63 s on 16 vCPUs (Intel Xeon)."]}}